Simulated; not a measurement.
{"formula": "CaIn12Sn6", "space_group": "R-3", "property": "relaxed structure and formation energy", "method": {"name": "r²SCAN", "program": "dft", "known_error": "On alloys and other crystals with few anions or none in our tests, it missed measured formation enthalpies by 0.05 eV per atom and volumes by 1.5% on average. Its competing phases and elements may have used any of our builds. Put on one zero, their energies agreed within 0.13 meV per atom in nine of ten, but about one magnetic run in fifty ended in another state."}, "notes": ["A learned potential took the relaxation's first steps, and DFT finished it. No distortion of lower symmetry was looked for, except any that an order of spins or orbitals brings, so the crystal may be unstable against one.", "The hull is built from a list of measured and predicted phases of these elements, in the same method. Most of those were relaxed by a learned potential and then loosely by DFT, which in a few left the potential's cell as it was.", "The states at the Fermi level are averaged over about 0.1 eV.", "A label such as In1 counts that element's sites, in the structure's order.", "The formation energy is relative to fcc Ca, tetragonal In and grey Sn.", "Our list of phases has no other structure of this formula, so none was compared.", "r²SCAN puts grey tin, the reference for Sn, about 0.1 eV per atom too far below white tin, the metal (against the real difference in Mehl et al., arXiv:2010.07168). So a metal's formation energy can be about 0.1 eV too high for each Sn atom, as our fit to measured intermetallics also finds, with a wide scatter. That changes its energy above the hull only where elemental Sn is a competing phase."], "values": {"formation_energy_eV_per_atom": -0.015, "energy_above_hull_meV_per_atom": 89, "cohesive_energy_eV_per_atom": 2.67, "band_gap_eV": 0.0, "states_at_fermi_level_per_eV_per_atom": 0.45, "unenhanced_sommerfeld_coefficient_mJ_per_K2_per_mol_of_atoms": 1.07, "density_g_per_cm3": 6.62, "volume_Å3_per_atom": 28.12, "magnetic_order": "none", "formation_energy_with_spin_orbit_eV_per_atom": -0.015, "band_gap_with_spin_orbit_eV": 0.0, "states_at_fermi_level_with_spin_orbit_per_eV_per_atom": 0.46, "dimensions_of_bonding": 3, "is_polar": false, "nearest_neighbours_Å": {"In–Sn": 3.0, "In–In": 3.02, "Ca–Sn": 3.23}, "neighbours": {"Ca": "6 Sn at 3.23 Å and 6 In at 3.46 Å [distorted cuboctahedron]", "In1": "2 Sn at 3.00 and 3.10 Å, 5 In at 3.02 to 3.62 Å and 1 Ca at 3.46 Å", "In2": "6 In at 3.02 to 3.62 Å and 3 Sn (1 at 3.11, 1 at 3.15 and 1 at 3.32 Å)", "Sn": "5 In at 3.00 to 3.32 Å, 1 Ca at 3.23 Å and 2 Sn at 3.29 Å"}, "lowest_mixture_of_other_formulas": [{"formula": "In", "space_group": "Cmce", "share_of_atoms": 0.526, "formation_energy_eV_per_atom": -0.019, "lies_below_the_elements_reference": true, "structure_is_by_analogy": true}, {"formula": "Sn", "share_of_atoms": 0.316}, {"formula": "CaIn2", "space_group": "P6_3/mmc", "share_of_atoms": 0.158, "formation_energy_eV_per_atom": -0.594, "structure_is_from": "the Materials Project"}], "energy_above_that_mixture_meV_per_atom": 89}, "structure": {"cell": {"a": 10.38, "c": 17.175}, "sites": [["Ca", "3a", 0, 0, 0], ["In", "18f", -0.0019, 0.1742, 0.1716], ["In", "18f", 0.0853, 0.2137, 0.4227], ["Sn", "18f", 0.0216, 0.475, 0.3535]], "relaxed_in": "r²SCAN", "before_relaxation": {"source": "a calculated one from the Alexandria database", "space_group": "R-3", "cell": {"a": 10.545, "c": 16.992}, "sites": [["Ca", "3a", 0, 0, 0], ["In", "18f", 0.0035, 0.1774, 0.1722], ["In", "18f", 0.0811, 0.2123, 0.4217], ["Sn", "18f", 0.0189, 0.4741, 0.3512]]}}, "notes_on_the_results": {"notes": ["The values with spin–orbit coupling rest on a further run, with no atom moved. All the others leave it out. The coupling's change in the states at the Fermi level is only rough, above all near a band's edge, since its tetrahedra aren't corrected for the bands' curvature.", "No moments survive from a start with parallel spins."]}, "run_times": {"relaxation_and_ground_state": ["The learned potential PET-MAD, first guess at the structure, which DFT may not use (19 atoms): 20 s on 4 vCPUs (Intel Xeon).", "r²SCAN single point (19 atoms, 3×3×3 k-mesh, spin-polarised): 39 s on 4 vCPUs (Intel Xeon).", "r²SCAN single point, 3 runs (19 atoms): from 10 s (81 k-points, light settings) to 18 s (81 k-points, spin-polarised, light settings) on 16 vCPUs (Intel Xeon), summing to 42 s.", "r²SCAN relaxation, 2 runs (19 atoms): 30 s (80 k-points, 6 steps) and 47 s (175 k-points, 5 steps) on 16 vCPUs (Intel Xeon).", "r²SCAN single point with band energies (19 atoms, 108 k-points, bands at 70 k-points): 34 s on 16 vCPUs (Intel Xeon).", "r²SCAN single point with density of states (19 atoms, 50 k-points, 400-point k-mesh for the density of states): 22 s on 16 vCPUs (Intel Xeon).", "r²SCAN+SOC single point with density of states (19 atoms, 50 k-points, 400-point k-mesh for the density of states): 33 s on 16 vCPUs (AMD EPYC).", "Together these used 59 vCPU-minutes."]}}